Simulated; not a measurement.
{"formula": "AuSn2GeTe4", "space_group": "P2/m", "property": "Bader charges", "method": {"name": "r²SCAN+rVV10, with Bader's analysis of the density", "program": "our DFT code", "known_error": "In our tests on over 100 crystals, our DFT code's and VASP's mean charges of an element differed by 0.01 e in the median, and by about 0.3 e at most, in perchlorates, where our DFT code's match a calculation with all the electrons."}, "notes": ["Sites are numbered by element in the order of the structure's list, and are given only where an element's atoms differ by 0.05 e or more.", "A Bader charge is not an oxidation state: in a salt it's usually smaller, and in an alloy it also counts how the atoms share the space.", "Our own script averages the atoms' charges, and gives any maximum of the density on a bond between two like atoms of a non-metal or metalloid to those atoms.", "Electrons between the atoms, as in an electride, count as an atom's unless the density has a maximum there.", "The values leave out spin–orbit coupling."], "structure": {"cell": {"a": 7.404, "b": 4.273, "c": 7.427, "beta": 110.09}, "sites": [["Au", "1a", 0, 0, 0], ["Sn", "1e", 0.5, 0.5, 0], ["Sn", "1g", 0.5, 0, 0.5], ["Ge", "1f", 0, 0.5, 0.5], ["Te", "2m", 0.2353, 0, 0.7434], ["Te", "2n", 0.2313, 0.5, 0.2412]], "relaxed_in": "r²SCAN+rVV10", "starting_structure": "a calculated one from the Alexandria database"}, "values": {"mean_charges_e": {"Au": -0.17, "Sn": 0.65, "Ge": 0.41, "Te": -0.39}, "charges_of_unlike_sites_e": {"Sn1": 0.68, "Sn2": 0.63, "Te1": -0.43, "Te2": -0.34}, "mean_basin_volumes_Å3": {"Au": 23.9, "Sn": 24.3, "Ge": 20.0, "Te": 32.1}}, "ground_state": {"method": "r²SCAN+rVV10", "program": "our DFT code", "energy_above_hull_meV_per_atom": 52, "magnetic_order": "none"}, "run_times": {"this_property": ["Our DFT code, r²SCAN+rVV10 single point with Bader charges (8 atoms, 384 k-points): 18 s on 16 vCPUs (AMD EPYC)."]}}